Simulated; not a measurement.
{"formula": "Sr2NpTe4", "space_group": "Pbam", "property": "electric field gradients and quadrupole couplings", "method": {"name": "r²SCAN+rVV10", "program": "dft", "known_error": "In our tests on 74 crystals, none a known magnet or with a U, 83 quadrupole couplings lay typically 10% from the measured ones, but small ones can be far off, and in four salts with nearly degenerate d orbitals Fe's Mössbauer splittings were mostly 1.6 to 3 times too large."}, "notes": ["The gradients are for atoms at rest. Vzz is the tensor's principal value of largest size. A coupling is the size of eQVzz/h, for the isotope's tabulated quadrupole moment Q (Stone, IAEA, INDC(NDS)-0833, 2021). A site's number counts its element's sites in the structure's order.", "Spin–orbit coupling is left out, which can move the gradients at and beside Np and Te. In our tests it moved some heavy elements' by next to nothing, and Bi's in Bi₂Se₃ by over half.", "The gradients are those of the magnetic state, whose order, uneven filling of the orbitals or slight distortion can give a site a gradient or an asymmetry that the structure's symmetry forbids. Where it makes a site's atoms differ, the largest is given. An NQR line leaves out the hyperfine field of that order, which would split it.", "The remaining notes are on the crystal's structure and ground state.", "A partly filled 5f shell has several states in r²SCAN, and a calculation can end in one that is up to 0.1 eV per atom above the lowest, with another gap and another ranking of the magnetic orders.", "The ground state's moments on neptunium are the spins alone, without the orbital moments that spin–orbit coupling brings. The real moments on neptunium, and their order, may be quite different, or they may vanish.", "Spin–orbit coupling, which is left out, splits the 5f bands of neptunium, and may change the band gap markedly.", "With moments on an open 5f shell, the gap in r²SCAN+rVV10 was typically one to two thirds of HSE06's in our tests, both without spin–orbit coupling, which may narrow them.", "r²SCAN+rVV10 can choose the wrong magnetic order, or give one to a crystal that really has none."], "caution": "Some of these results are doubtful; see the notes after them.", "structure": {"cell": {"a": 8.256, "b": 13.433, "c": 4.653}, "sites": [["Sr", "4g", 0.0936, 0.3169, 0], ["Np", "2b", 0, 0, 0.5], ["Te", "4g", 0.237, 0.0498, 0], ["Te", "4h", 0.1271, 0.7906, 0.5]], "relaxed_in": "r²SCAN+rVV10", "starting_structure": "a guess, made by putting other elements into a known structure and scaling its cell"}, "values": {"sites": {"Sr": {"Vzz_1e21_V_per_m2": 3.02, "asymmetry": 0.78, "Vzz_axis": "at 73° to its shortest bond (to Te)", "isotope": "87Sr", "quadrupole_coupling_size_MHz": 22.2, "highest_NQR_line_MHz": 3.52}, "Np": {"Vzz_1e21_V_per_m2": null}, "Te1": {"Vzz_1e21_V_per_m2": -1.7, "asymmetry": 0.13}, "Te2": {"Vzz_1e21_V_per_m2": 2.69, "asymmetry": 0.24}}}, "ground_state": {"method": "r²SCAN+rVV10", "program": "dft", "energy_above_hull_meV_per_atom": null, "magnetic_order": "antiferromagnetic"}, "notes_on_the_results": {"notes": ["In 10²¹ V/m², Vzz comes out as −10.8 (asymmetry 0.83) at Np. That isn't given as a value, since the f shell may be partly filled, and this calculation can't be relied on for which of its orbitals are filled.", "Where the asymmetry is near 1, Vzz's sign and axis say little.", "The remaining notes are on the crystal's structure and ground state.", "The f electrons can settle in several states here, and a plain start needn't reach the lowest. So after a first relaxation and search of the magnetic orders, the DFT code searched for it, on coarse settings and with no symmetry imposed. The r²SCAN+rVV10 structure and order were then found again, starting from that search's orbitals. A lower state may still exist, as in a larger cell. The crystal isn't compared with competing phases, since their orbitals weren't searched in that way. The ground state wasn't run with spin–orbit coupling."]}, "run_times": {"this_property": ["r²SCAN+rVV10 single point with electric field gradients (28 atoms, 36 k-points, spin-polarised): 3.8 min on 16 vCPUs (Intel Xeon)."]}}